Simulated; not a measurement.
{"material": "amorphous InGaZnO₄", "defect": "O vacancy", "method": "These results are calculated by density functional theory, in the hybrid HSE06 unless a key names another functional. The film is modelled by 6 periodic cells, with no surface, which were chosen from 8 for a low energy and a wide gap. First the learned potential PET-MAD-S 1.6 quenched them from the melt at about 60 K/ps, with springs to keep hot anions from pairing. r²SCAN then aged each by keeping whichever of over 100 local disturbances lowered it, and r²SCAN+rVV10 relaxed it to zero stress. Plain r²SCAN then relaxed its atoms once more. Each site is a random O atom of a cell. The film only relaxes about the defect, and isn't melted or annealed with it. The search can move the defect by a bond or more, and to another place at each charge. Our plane-wave PAW DFT code relaxed each charge at fixed volume and spin, first in r²SCAN (500 eV) from distorted starts and from the neighbouring charges' structures, and then in HSE06 (450 eV) from the best of those, at the k-point (¼, ¼, ¼), with Γ too for the band edges. Spin–orbit coupling and zero-point motion are left out. Charged cells have Kumagai and Oba's correction, and vertical levels that of Gake et al., both in our own code, with the film's dielectric constants from perturbation theory in r²SCAN, at Γ in one to three of its cells. A carrier that is trapped away from the defect gets a point charge of its own, even in a neutral cell. With a distant carrier the correction is rough, and can be off by more than the error stated below.", "known_error": "In our tests, mostly on vacancies, H and main-group guests in oxides and nitrides, a site's thermodynamic level in HSE06 moved by 0.05 eV in VASP at the same structures (root mean square), by 0.2 in a cell four times as large, and by 0.2 with 60% more starts, which moved a mean of six sites by 0.1. Most hardly moved, and a few by 1 eV or more. Those starts moved HSE06's vertical levels by 0.4 eV, and formation energies in both HSE06 and r²SCAN by 0.2, apart from two sites in Si₃N₄. Where we compared them, HSE06's gaps of such cells lay from about 1.5 eV under measured ones (SiO₂ and AlN) to about 1 over (Nb₂O₅), so whether a level near an edge is in a real film's gap isn't settled.", "check_against_measurements": "In HSE06, eleven vertical levels in amorphous oxides were 0.9 eV from measured absorption, photoemission and detrapping energies (root mean square), which misses our bar of 0.6, though an absorption also has the attraction that these leave out. The error in a change was 1.2 eV, against 2.1 for predicting none. HSE06's thermodynamic levels in two silicate glasses failed against redox potentials in melts: under 80% of pairs were in order, and changes were worse than predicting none. A melt compensates each charge and these cells don't, and the errors follow the defect's charge, by about 1 eV for each unit.", "definitions": "A level is the Fermi level at which two relaxed charges are equal in energy, whatever barrier lies between them. A vertical level keeps the atoms of its first charge, and has no attraction between electron and hole. Each method's edges are its own highest filled and lowest empty levels of the same cell with nothing added. They can be tail states, and they and the film's own traps can lie on the miscoordinated atoms that a fast quench leaves. U is the level at which a charge gains an electron less that at which it loses one. It is given only at sites where every carrier is on or beside the defect, so its mean needn't be the difference of the mean levels. A carrier counts as spread if under about half of it lies in a sphere of 15 atoms' volume. So small a cell can't hold a shallow, hydrogen-like state. A state with no unpaired electron is spin-restricted. Each method has its own state of each charge, which is the lowest that it found, except that one with a spread carrier has to be 0.7 eV lower to count, and one with a carrier trapped elsewhere 0.5 eV. Charges that weren't tried can be lower, as the film itself can trap further carriers. A bond is any contact within 0.45 Å of the covalent radii's sum that no third atom bridges at over 80°. But two cations, or two anions, that have two N or O neighbours in common count as bonded only if they share a filled orbital near the gap. Formation energies have the Fermi level at the method's own valence edge, and exchange atoms with O₂ molecules. They leave out what the glass itself gained, where undoing the defect shows a gain. That as first relaxed is of the vacancy where it was made, with no search. An atom's spin or share is that in its Voronoi cell. Where a state lists contacts between the film's cations, two that have an N or O neighbour in common appear only if they share a filled orbital near the gap. A real bond can be missing from that list.", "charges_tried": ["+2", "+1", "0", "−1", "−2"], "site": "4 of 12", "place_angstrom": [3.73, 1.06, 2.41], "bonds_of_the_O_that_was_there_in_r2scan": "Ga at 1.86, Zn at 2.09, In at 2.14, In at 2.21 Å", "the_host_cells_atoms_by_number_of_bonds_in_r2scan": {"Ga": {"4": 9, "5": 5, "6": 1}, "In": {"5": 5, "6": 10}, "O": {"3": 24, "4": 36}, "Zn": {"4": 11, "5": 4}}, "structure_before_relaxing_made_from_the_r2scan_host": {"lattice_angstrom": [[10.903, -0.011, -0.027], [-0.012, 10.698, -0.102], [-0.027, -0.1, 10.955]], "positions_angstrom": {"Ga1": [5.69, 5.49, 4.15], "Ga2": [9.83, 1.01, 4.79], "Ga3": [9.52, 4.23, 11.1], "Ga4": [4.11, -0.54, 3.29], "Ga5": [3.78, 9.61, 0.17], "Ga6": [2.34, 6.7, 9.95], "Ga7": [9.78, 8.36, 5.24], "Ga8": [8.16, 7.44, -0.08], "Ga9": [10.02, 4.22, 5.88], "Ga10": [1.46, 1.82, 6.13], "Ga11": [1.55, 4.39, 7.52], "Ga12": [-0.01, 6.71, 0.47], "Ga13": [7.14, 2.9, 5.71], "Ga14": [5.01, 8.21, 5.47], "Ga15": [5.27, 1.11, 8.09], "In16": [8.59, 1.51, 8.51], "In17": [2.72, 9.09, 8.07], "In18": [6.26, 4.55, 12.26], "In19": [7.21, 10.22, 10.59], "In20": [3.75, 6.66, 1.92], "In21": [1.58, 0.93, 1.96], "In22": [7.14, 10.53, 5.3], "In23": [9.68, 1.56, 0.81], "In24": [7.26, 4.57, 8.95], "In25": [11.16, 9.44, 10.3], "In26": [0.88, 8.36, 2.6], "In27": [9.12, 5.59, 3.28], "In28": [4.13, 5.8, 7.1], "In29": [4.2, 4.17, -1.23], "In30": [3.87, 2.98, 3.33], "O31": [9.85, 7.59, 10.16], "O32": [3.21, 2.49, 10.66], "O33": [10.76, 5.06, 7.33], "O34": [8.02, 0.63, 1.49], "O35": [9.54, 3.87, 1.92], "O36": [7.96, 1.67, 4.49], "O37": [6.08, 3.6, 10.45], "O38": [9.01, 0.54, 6.68], "O39": [3.69, 0.23, 8.37], "O40": [5.23, 7.38, 3.78], "O41": [9.3, 10.7, 9.89], "O42": [10.69, 9.85, 1.39], "O43": [1.63, 2.57, 7.81], "O44": [3.7, 7.79, 6.78], "O45": [4.45, 4.93, 2.85], "O46": [3.91, 9.66, 4.97], "O47": [2.21, 10.51, 0.02], "O48": [7.72, 8.63, 1.25], "O49": [5.56, 3.63, 4.93], "O50": [2.52, 4.99, 6.0], "O51": [9.61, 8.48, 7.1], "O52": [2.04, 9.99, 3.12], "O53": [8.32, 4.37, 5.25], "O54": [5.74, 2.71, 2.07], "O55": [2.07, 6.73, 3.03], "O56": [0.3, 5.04, -0.19], "O57": [-0.04, 4.95, 4.36], "O58": [3.71, 8.11, 9.82], "O59": [3.05, 5.4, 11.16], "O60": [10.59, 1.43, 3.07], "O61": [8.25, 6.23, 7.98], "O62": [0.65, 8.06, 4.85], "O63": [8.11, 5.48, 10.88], "O64": [6.79, 0.59, 8.94], "O65": [1.24, 7.59, 8.7], "O66": [5.65, 6.68, 0.85], "O67": [0.68, 2.01, 0.3], "O68": [1.96, 3.17, 2.44], "O69": [5.79, 6.15, 5.9], "O70": [6.55, 8.85, 6.33], "O71": [7.79, 3.18, 7.49], "O72": [5.41, 5.67, 8.77], "O73": [10.7, 2.55, 5.58], "O74": [2.7, 5.26, 8.66], "O75": [1.02, 10.36, 8.58], "O76": [4.71, 2.93, 8.02], "O77": [8.9, 2.84, 10.13], "O78": [7.13, 5.43, 2.98], "O79": [0.73, 0.15, 5.84], "O80": [7.06, 8.27, 9.62], "O81": [9.15, 9.87, 4.26], "O82": [2.93, 2.13, 5.09], "O83": [6.08, 10.27, 3.39], "O84": [8.66, 7.05, 4.75], "O85": [10.09, 7.01, 2.05], "O86": [5.94, 1.32, 6.31], "O87": [4.17, 8.82, 1.79], "O88": [1.47, 7.77, 0.44], "O89": [5.23, 10.69, 0.02], "Zn90": [7.69, 8.19, 7.76], "Zn91": [10.29, 6.86, 8.16], "Zn92": [1.55, 6.1, 4.72], "Zn93": [0.2, 3.35, 3.21], "Zn94": [1.78, 3.77, 0.58], "Zn95": [10.51, 10.23, 7.29], "Zn96": [5.43, 7.18, 9.97], "Zn97": [4.33, 2.7, 6.2], "Zn98": [8.96, 9.74, 2.29], "Zn99": [1.98, 9.57, 5.04], "Zn100": [7.74, 6.07, 6.13], "Zn101": [6.83, 1.35, 2.84], "Zn102": [2.18, 1.23, 9.48], "Zn103": [4.72, 1.74, 0.7], "Zn104": [6.16, 8.3, 2.34]}}, "gap_in_hse06_ev": 2.78, "gap_in_r2scan_ev": 1.63, "levels": [{"charges": "+2/+1", "above_valence_edge_in_hse06_ev": 2.98, "below_conduction_edge_in_hse06_ev": -0.2, "above_valence_edge_in_r2scan_ev": 2.0, "notes_on_hse06": ["Here it lies above the conduction edge, so charge +1 is at best metastable."]}, {"charges": "+1/0", "above_valence_edge_in_hse06_ev": 2.46, "below_conduction_edge_in_hse06_ev": 0.32, "above_valence_edge_in_r2scan_ev": 1.66}, {"charges": "0/−1", "above_valence_edge_in_hse06_ev": null, "below_conduction_edge_in_hse06_ev": null, "notes_on_hse06": ["Here there is no value, as a carrier is spread over the cell at charge −1."]}, {"charges": "−1/−2", "above_valence_edge_in_hse06_ev": null, "below_conduction_edge_in_hse06_ev": null, "notes_on_hse06": ["Here there is no value, as a carrier is spread over the cell at charge −1 and −2."]}, {"charges": "+2/0", "above_valence_edge_in_hse06_ev": 2.72, "below_conduction_edge_in_hse06_ev": 0.06, "above_valence_edge_in_r2scan_ev": 1.83}], "vertical_levels": [{"from_charge": "+1", "to_charge": "+2", "above_valence_edge_in_hse06_ev": 1.68, "below_conduction_edge_in_hse06_ev": 1.1}, {"from_charge": "0", "to_charge": "+1", "above_valence_edge_in_hse06_ev": 1.36, "below_conduction_edge_in_hse06_ev": 1.42}], "u_by_charge_in_hse06_ev": {"+1": -0.52}, "neutral_formation_energy_as_first_relaxed_in_hse06_ev": 3.7, "neutral_formation_energy_as_first_relaxed_in_r2scan_ev": 3.87, "states_in_hse06": [{"charge": "+2", "unpaired_electrons": 0, "lowest_of_the_charges_tried_at_fermi_levels": "below 2.72 eV", "formation_energy_in_hse06_ev": -2.5, "formation_energy_in_r2scan_ev": -0.46, "correction_included_in_hse06_ev": 0.36, "O_atoms_that_moved_over_1.2_angstrom_and_may_have_moved_the_defect": 1, "unpaired_electrons_tried_in_either_method": [0], "starts": {"HSE06": 1, "r²SCAN": 11}, "largest_force_ev_per_angstrom": 0.026, "relaxed_positions_of_atoms_that_moved_over_0.15_angstrom": {"Ga4": [4.36, -0.62, 3.22], "Ga5": [3.6, 9.5, 0.27], "Ga12": [-0.03, 6.71, 0.32], "In18": [6.12, 4.47, 12.32], "In19": [7.11, 10.21, 10.71], "In21": [1.45, 0.98, 1.86], "In23": [9.54, 1.7, 0.73], "In26": [0.94, 8.14, 2.52], "O31": [9.9, 7.71, 10.08], "O42": [10.94, 9.81, 1.58], "O46": [3.8, 9.57, 4.79], "O52": [3.42, 11.57, 2.45], "O54": [5.57, 2.59, 2.08], "O55": [2.09, 6.56, 3.05], "O62": [0.6, 8.22, 4.61], "O63": [8.18, 5.58, 10.77], "O64": [6.69, 0.68, 9.14], "O65": [1.32, 7.48, 8.63], "O84": [8.62, 7.11, 4.59], "O85": [10.13, 6.9, 1.94], "O87": [3.47, 8.83, 1.98], "O89": [5.15, 10.48, 0.37], "Zn92": [1.68, 5.73, 4.63], "Zn99": [1.99, 9.45, 5.13], "Zn103": [4.53, 1.58, 0.74], "Zn104": [6.64, 7.63, 2.43]}}, {"charge": "+1", "unpaired_electrons": 1, "carriers": "on or beside the defect", "formation_energy_in_hse06_ev": 0.48, "formation_energy_in_r2scan_ev": 1.54, "correction_included_in_hse06_ev": 0.08, "O_atoms_that_moved_over_1.2_angstrom_and_may_have_moved_the_defect": 1, "shortest_new_or_shortened_unbridged_contacts_between_the_films_cations": ["In26–Zn99 at 2.78 Å"], "atoms_with_most_spin": [{"atom": "In26", "spin": 0.26, "from_where_the_vacancy_was_made_angstrom": 4.3, "bonds": "O at 2.06, O at 2.22, O at 2.25, O at 2.29, O at 2.36, Zn at 2.78 Å"}, {"atom": "Zn99", "spin": 0.13, "from_where_the_vacancy_was_made_angstrom": 3.9, "bonds": "O at 1.88, O at 1.92, O at 1.97, In at 2.78 Å"}, {"atom": "O42", "spin": 0.1, "from_where_the_vacancy_was_made_angstrom": 4.3, "bonds": "Zn at 1.99, In at 2.15, In at 2.22, In at 2.36 Å"}], "unpaired_electrons_tried_in_either_method": [1], "starts": {"HSE06": 1, "r²SCAN": 23}, "largest_force_ev_per_angstrom": 0.04, "relaxed_positions_of_atoms_that_moved_over_0.15_angstrom": {"Ga4": [4.4, -0.61, 3.21], "In23": [9.64, 1.54, 0.66], "O46": [3.81, 9.59, 4.78], "O52": [3.5, 11.58, 2.42], "O54": [5.62, 2.61, 2.09], "O64": [6.72, 0.65, 9.08], "O87": [3.72, 8.81, 1.9], "O89": [5.2, 10.56, 0.25], "Zn103": [4.6, 1.64, 0.71], "Zn104": [6.57, 7.63, 2.41]}}, {"charge": "0", "unpaired_electrons": 0, "carriers": "on or beside the defect", "lowest_of_the_charges_tried_at_fermi_levels": "above 2.72 eV", "formation_energy_in_hse06_ev": 2.94, "formation_energy_in_r2scan_ev": 3.2, "O_atoms_that_moved_over_1.2_angstrom_and_may_have_moved_the_defect": 1, "shortest_new_or_shortened_unbridged_contacts_between_the_films_cations": ["In26–Zn99 at 2.56 Å", "In21–In26 at 3.15 Å"], "other_minima": [{"uncorrected_energy_over_this_in_hse06_ev": 0.76, "unpaired_electrons": 0}], "unpaired_electrons_tried_in_either_method": [0, 2], "starts": {"HSE06": 2, "r²SCAN": 31}, "largest_force_ev_per_angstrom": 0.039, "relaxed_positions_of_atoms_that_moved_over_0.15_angstrom": {"Ga4": [4.41, -0.6, 3.22], "In23": [9.72, 1.34, 0.47], "In25": [11.22, 9.32, 10.19], "In26": [1.18, 8.54, 2.57], "O41": [9.2, 10.64, 9.66], "O42": [10.63, 10.11, 1.11], "O46": [3.8, 9.6, 4.78], "O52": [3.55, 11.59, 2.39], "O62": [0.74, 7.95, 5.26], "O64": [6.67, 0.67, 9.04], "O78": [7.11, 5.59, 2.94], "O85": [10.15, 7.19, 2.16], "O87": [3.85, 8.79, 1.86], "O89": [5.21, 10.58, 0.2], "Zn99": [1.87, 9.54, 4.83], "Zn104": [6.51, 7.67, 2.39]}}, {"charge": "−1", "unpaired_electrons": 1, "carriers": "some spread over the cell", "O_atoms_that_moved_over_1.2_angstrom_and_may_have_moved_the_defect": 1, "shortest_new_or_shortened_unbridged_contacts_between_the_films_cations": ["In26–Zn99 at 2.56 Å", "In21–In26 at 3.15 Å"], "atoms_with_most_spin": [{"atom": "In24", "spin": 0.03, "from_where_the_vacancy_was_made_angstrom": 6.7, "bonds": "O at 2.09, O at 2.15, O at 2.16, O at 2.17, O at 2.27 Å"}], "unpaired_electrons_tried_in_either_method": [1], "starts": {"HSE06": 3, "r²SCAN": 33}, "largest_force_ev_per_angstrom": 0.016, "relaxed_positions_of_atoms_that_moved_over_0.15_angstrom": {"Ga4": [4.41, -0.6, 3.21], "Ga12": [-0.01, 6.73, 0.63], "In23": [9.72, 1.34, 0.47], "In25": [11.21, 9.32, 10.18], "In26": [1.19, 8.54, 2.57], "O35": [9.51, 3.99, 2.0], "O41": [9.22, 10.63, 9.66], "O42": [10.64, 10.12, 1.11], "O46": [3.81, 9.61, 4.78], "O52": [3.55, 11.59, 2.39], "O62": [0.74, 7.94, 5.27], "O64": [6.69, 0.67, 9.03], "O78": [7.11, 5.6, 2.94], "O85": [10.16, 7.2, 2.18], "O87": [3.86, 8.79, 1.86], "O89": [5.21, 10.59, 0.19], "Zn98": [9.08, 9.67, 2.25], "Zn99": [1.87, 9.54, 4.83], "Zn101": [6.97, 1.37, 2.8], "Zn104": [6.52, 7.66, 2.4]}}, {"charge": "−2", "unpaired_electrons": 0, "carriers": "some spread over the cell", "O_atoms_that_moved_over_1.2_angstrom_and_may_have_moved_the_defect": 1, "shortest_new_or_shortened_unbridged_contacts_between_the_films_cations": ["In26–Zn99 at 2.55 Å", "In21–In26 at 3.16 Å"], "unpaired_electrons_tried_in_either_method": [0], "starts": {"HSE06": 1, "r²SCAN": 33}, "largest_force_ev_per_angstrom": 0.047, "relaxed_positions_of_atoms_that_moved_over_0.15_angstrom": {"Ga4": [4.4, -0.6, 3.24], "Ga12": [-0.02, 6.73, 0.65], "In23": [9.72, 1.34, 0.5], "In25": [11.2, 9.33, 10.18], "In26": [1.2, 8.56, 2.58], "O35": [9.5, 3.99, 2.01], "O41": [9.23, 10.62, 9.68], "O42": [10.64, 10.11, 1.12], "O46": [3.81, 9.6, 4.81], "O52": [3.5, 11.56, 2.46], "O60": [10.73, 1.42, 3.14], "O62": [0.75, 7.92, 5.31], "O64": [6.69, 0.69, 9.03], "O78": [7.11, 5.62, 2.96], "O85": [10.15, 7.21, 2.2], "O87": [3.9, 8.8, 1.84], "O89": [5.24, 10.67, 0.19], "Zn98": [9.09, 9.63, 2.24], "Zn99": [1.87, 9.52, 4.84], "Zn103": [4.94, 1.86, 0.44], "Zn104": [6.5, 7.67, 2.41]}}]}